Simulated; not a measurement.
{"formula": "Mg2HgZnSe4", "space_group": "I-42m", "property": "point defect", "of": {"defect": "Se vacancy"}, "method": {"name": "r²SCAN+rVV10 supercell at one k-point, searched from several starting structures in PBEsol, corrected for its size, and set against HSE06's band edges", "program": "VASP 6.6.1, with our DFT code for the band edges and the permittivity, and pydefect 0.10.1 for the correction", "known_error": "Seven anion vacancies' levels were 0.6 eV from measured ones on average; formation energies were 0.5 eV off for Schottky and Frenkel pairs, nearly all in halides, and a like calculation of neutral oxygen vacancies was 0.8 eV off."}, "notes": ["Charges from +2 to 0 were calculated, in a supercell of 48 atoms whose images lie 11.1 Å apart. There, at one mean-value k-point, away from Γ, VASP relaxed eight defect structures with PBEsol, and then, with r²SCAN+rVV10, the best at each charge that the defect held. A relaxation stops, often at its first step in the second functional, once it is predicted to gain under 4 meV more in the first or 8 meV in the second, and that gain is counted. One that runs out of steps may have up to 50 meV left. The size correction (after Kumagai and Oba) uses a static permittivity of 9.8 to 10.1 by axis.", "Only the nearest neighbours are listed, so longer bonds may be left out.", "The remaining notes are on the crystal's structure and ground state.", "The gap in r²SCAN+rVV10 is typically 20 to 30% too narrow, by our tests.", "With spin–orbit coupling a gap in r²SCAN+rVV10 is usually too narrow, so it needn't be nearer the real one than the gap without."], "caution": "Some of these results are doubtful; see the notes after them.", "values": {"host_band_gap_eV": 2.13, "stable_charges": [2, 0], "further_charges_may_be_stable": true, "transition_levels": [{"charges": "+2/0", "above_valence_band_eV": 0.92, "below_conduction_band_eV": 1.22}], "formation_energy_with_fermi_level_at_valence_band_top_eV": {"+2": 0.22, "+1": 1.69, "0": 2.06}, "formation_energy_with_fermi_level_in_mid_gap_eV": 2.06, "growth_for_these_energies": {"favours_the_defect": "most", "chemical_potentials_from_elements_at_0_K_eV": {"Se": -0.51}, "in_equilibrium_with": ["the phases into which the crystal would decompose, in its place", "elemental Hg", "solid HgSe from the Materials Project"]}, "opposite_growth": {"chemical_potentials_from_elements_at_0_K_eV": {"Se": -0.07}, "in_equilibrium_with": ["the phases into which the crystal would decompose, in its place", "solid MgSe from the Materials Project", "solid MgSe₂ from the Materials Project"], "adds_to_formation_energy_eV": 0.44}}, "structure": {"cell": {"a": 5.936, "c": 11.681}, "sites": [["Mg", "4d", 0, 0.5, 0.25], ["Hg", "2a", 0, 0, 0], ["Zn", "2b", 0, 0, 0.5], ["Se", "8i", 0.2338, 0.2338, 0.3747]], "relaxed_in": "r²SCAN+rVV10", "starting_structure": "a calculated one from the Alexandria database"}, "ground_state": {"method": "r²SCAN+rVV10", "program": "our DFT code", "energy_above_hull_meV_per_atom": 29, "magnetic_order": "none"}, "notes_on_the_results": {"notes": ["Aligned by the mean electrostatic potential, HSE06's valence-band top lies 0.31 eV below r²SCAN+rVV10's, and its conduction-band bottom 0.21 eV above r²SCAN+rVV10's, whose gap is 1.61 eV with the supercell's settings. These values leave out spin–orbit coupling, which narrows the ground state's gap by 0.11 eV. Unless it is said below, a deep level stays put while those edges move, so its depth changes by that edge's shift.", "The level (+2/0) takes more than one electron at once (negative U), and there the charge +1 lies 0.55 eV higher.", "At a charge of +2, its nearest Zn (at first 2.45 Å away) moves about 0.6 Å outwards, its 2 nearest Mg (at first 2.56 Å away) move about 0.6 Å outwards, and its nearest Hg (at first 2.67 Å away) moves about 0.65 Å outwards. At a charge of 0, one Hg atom nearby moves 1.3 Å towards the site, and then has 2 Mg at 2.99 Å and 3 Se at 3.11 Å.", "These energies put the crystal 29 meV per atom above its competing phases of other formulas, which is within the functional's error, so it is taken as level with them, which narrows the chemical potentials' range or fixes them.", "No run was made at a negative charge, since the search stops where PBEsol shows no level of the defect's own for more electrons, so such a state isn't ruled out."]}, "run_times": {"this_property": ["Our DFT code, r²SCAN single point, 2 runs (8 atoms): 8 s (75 k-points) and 9 s (200 k-points) on 4 vCPUs (Intel Xeon 6975P-C).", "Our DFT code, r²SCAN single point with band energies, 3 runs (8 atoms): from 9 s (75 k-points, bands at 3 k-points) to 15 s (75 k-points, bands at 49 k-points) on 4 vCPUs, summing to 33 s.", "Our DFT code, HSE06 single point (8 atoms, 75 k-points): 30 s on 16 vCPUs (AMD EPYC).", "Our DFT code, r²SCAN DFPT Γ-point phonons, permittivity and Born charges with their ground state (8 atoms, 75 k-points, 7×7×7 k-mesh for the density and further k-points of its own for the field's response): 88 s on 4 vCPUs (AMD EPYC 9R45).", "pydefect, finite-size charge corrections, 10 runs: 2 to 5 s each on 4 vCPUs (AMD EPYC), summing to 30 s.", "Its runs, timed or not, include those on the perfect crystal, and any on an element, but not those behind its hull of competing phases."]}}